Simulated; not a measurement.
{"formula": "PbHgO", "space_group": "P4/nmm", "property": "Bader charges", "method": {"name": "r²SCAN+rVV10, with Bader's analysis of the density", "program": "our DFT code", "known_error": "In our tests on over 100 crystals, our DFT code's and VASP's mean charges of an element differed by 0.01 e in the median, and by about 0.3 e at most, in perchlorates, where our DFT code's match a calculation with all the electrons."}, "notes": ["A Bader charge is not an oxidation state: in a salt it's usually smaller, and in an alloy it also counts how the atoms share the space.", "Our own script averages the atoms' charges, and gives any maximum of the density on a bond between two like atoms of a non-metal or metalloid to those atoms.", "Electrons between the atoms, as in an electride, count as an atom's unless the density has a maximum there.", "The values leave out spin–orbit coupling."], "caution": "The crystal's structure or ground state is in some doubt; see the notes after the results.", "structure": {"origin_choice": 2, "cell": {"a": 3.976, "c": 8.625}, "sites": [["Pb", "2c", 0.25, 0.25, 0.1377], ["Hg", "2c", 0.25, 0.25, 0.5946], ["O", "2a", 0.75, 0.25, 0]], "relaxed_in": "r²SCAN+rVV10", "starting_structure": "a calculated one from the Alexandria database"}, "values": {"mean_charges_e": {"Pb": 1.26, "Hg": -0.05, "O": -1.21}, "mean_basin_volumes_Å3": {"Pb": 23.4, "Hg": 31.2, "O": 13.6}}, "ground_state": {"method": "r²SCAN+rVV10", "program": "our DFT code", "energy_above_hull_meV_per_atom": 30, "magnetic_order": "none"}, "notes_on_the_results": {"notes": ["The remaining notes are on the crystal's structure and ground state.", "The crystal's strongest bonds, judged by their lengths, formed layers before its relaxation, and now form a three-dimensional network.", "The ground state's bands, in r²SCAN+rVV10, touch or overlap only slightly, and that functional can close a real gap."]}, "run_times": {"this_property": ["Our DFT code, r²SCAN+rVV10 single point with Bader charges (6 atoms, 648 k-points): 23 s on 4 vCPUs (Intel Xeon)."]}}